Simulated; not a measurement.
{"formula": "Mg2SiS4", "space_group": "I-42m", "property": "refractive index and optical absorption", "method": {"name": "r²SCAN by independent particles, moved to HSE06's gap, without excitons, local fields, phonons or spin–orbit coupling", "program": "dft", "known_error": "In our tests on 54 crystals with direct gaps over 1.2 eV, it missed the refractive index measured below the gap by 3% on average, while Abbe numbers were about a quarter too high, and absorption near the edge was often only half the measured."}, "notes": ["Coordinates of k are in the reciprocal axes of the conventional cell.", "The remaining notes are on the crystal's structure and ground state.", "The gap in r²SCAN is typically 20 to 30% too narrow, by our tests."], "caution": "The crystal's structure or ground state is in some doubt; see the notes after the results.", "structure": {"cell": {"a": 5.913, "c": 9.379}, "sites": [["Mg", "4d", 0, 0.5, 0.25], ["Si", "2a", 0, 0, 0], ["S", "8i", 0.2193, 0.2193, 0.115]], "relaxed_in": "r²SCAN", "starting_structure": "a calculated one from the Alexandria database"}, "values": {"refractive_index_at_long_wavelengths": 2.01, "electronic_permittivity": 4.06, "refractive_index_at_589_nm": 2.07, "refractive_index_at_589_nm_by_polarisation": {"across c": 2.08, "along c": 2.05}, "birefringence_at_long_wavelengths": 0.031, "birefringence_at_589_nm": 0.031, "abbe_number": 26, "onset_of_direct_absorption_at_1_per_μm_eV": 5.08, "onset_above_band_gap_eV": 0.31, "onset_of_direct_absorption_at_10_per_μm_eV": 5.53, "direct_absorption_at_589_nm_per_μm": 0, "efficiency_of_an_ideal_solar_cell_0.5_μm_thick_by_direct_absorption_percent": 0.0}, "ground_state": {"method": "r²SCAN", "program": "dft", "energy_above_hull_meV_per_atom": 53, "magnetic_order": "none"}, "notes_on_the_results": {"notes": ["Every transition is moved up by 0.64 eV, which makes the least direct gap 5.05 eV, as in HSE06. The band gap in HSE06 is 4.77 eV, and without phonons nothing is absorbed between the two.", "The transition across r²SCAN's least direct gap, at a point near k = (0.14, 0, 1), is weak: its Kane energy 2|p|²/m is 0.32 eV, as a mean over polarisations (0.00 across c and 0.96 along c). The first transition at that point whose mean Kane energy is 1 eV or more lies 0.50 eV higher.", "Some polarisation reaches 1 per μm at 5.05 eV, and at 5.31 eV all of them do, a spread of 0.25 eV. By axis, it is first reached at 5.31 eV across c and 5.05 eV along c.", "Up to 12 eV, the mean ε₂, smoothed by 0.1 eV, has peaks of 8.8 at 6.7 eV and 7.8 at 8.4 eV.", "The onsets share the error of HSE06's gap. In our tests on crystals other than halides to which it gave 4 to 6 eV, HSE06 missed 14 measured band gaps by 0.4 eV on average, nearly always too narrow, and 28 edges of absorption by as much, either way.", "The remaining notes are on the crystal's structure and ground state.", "The crystal lies 53 meV per atom above another structure of this formula, one from the Materials Project in space group Pnma."]}, "run_times": {"this_property": ["HSE06 single point with band energies (7 atoms, 32 k-points, bands at 7 k-points): 11 s on 16 vCPUs (AMD EPYC).", "r²SCAN single point with independent-particle optics (7 atoms, 5×5×5 k-mesh, 55 bands, k·p interpolation between the k-points): 21 s on 4 vCPUs (AMD EPYC).", "r²SCAN single point with independent-particle optics (7 atoms, 5×5×5 k-mesh, 1 k-point for the optics, 17 empty bands): 9 s on 4 vCPUs (AMD EPYC).", "Together these used 4.9 vCPU-minutes."]}}